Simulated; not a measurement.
{"material": "amorphous Si₆₀La₂₁Ca₁₉ oxynitride with 34% N", "family": "silicate glasses and oxynitrides", "design": {"base": "Si", "second": "Ca", "second_percent": 19, "third": "La", "third_percent": 21, "fourth": null, "fourth_percent": 0, "nitrogen": 34}, "nominal_atomic_percent": {"Ca": 7.73, "La": 8.55, "N": 20.16, "O": 39.14, "Si": 24.42}, "method": "One cell of this glass, which learned potentials quenched from the melt and DFT then relaxed. One cell's values scatter about the glass's. Springs kept the hot anions from pairing. So fast a quench leaves more disorder than a real glass has, and the composition may really crystallise or unmix. VASP then calculated the cells in r²SCAN+rVV10 at one k-point, without spin. A cell counts as relaxed if no force is over 0.15 eV/Å. A learned potential proposes how the ions follow a strain or a field, and directions in which it slides are pinned. That can leave one cell's modulus a fifth too high. The moduli are Voigt's averages, an upper bound. Neighbours are counted within 1.32 times the cation's usual distance to its three nearest anions, and their means are over the cations. The mean bond length averages each kind of bond's median. The formation energy is from the elements' crystals and molecules, whose runs had their own cutoff and k-meshes, with no correction. The electrons' responses are plain r²SCAN's. The spectrum is of independent electrons on a finer mesh, with the empty bands raised by HSE06's shift. Tauc's line is fitted where α is 30,000 to 200,000 per cm, and no gap is given where it ends well below the cells' lowest transitions. The index is at 633 nm, from ε∞ in a finite field, with that spectrum's dispersion.", "check_against_measurements": {"summary": "Against measurements on dense films and bulk glasses of oxides and oxynitrides, this method's mean error, and its root-mean-square error in a change, were: density 1% low and 5% (45 cases); Young's modulus 18% low and 21% (29 cases); index 1% high and 3% (34 cases); dielectric constant κ 3% low and 37% (76 cases); Tauc gap 13% low and 23% (31 cases, and 1 with no value). Over amorphous materials of all sorts, they were 1% high and 2% for 50 bond lengths, and 1% high and 13% for 53 coordination numbers. No formation energy or thermal conductivity was compared.", "properties": {"density": {"bar": "met", "least_change_taken_as_resolved": "12%"}, "Young's modulus": {"bar": "missed, with an error in a change of 21% (23% among films), against a bar of 11% and 64% for predicting no change", "least_change_taken_as_resolved": "26%"}, "refractive index": {"bar": "missed, with an error in a change of 4.1% among films, against a bar of 3.5% and 19% for predicting no change", "least_change_taken_as_resolved": "7%"}, "dielectric constant κ": {"bar": "missed, with an error in a change of 37% (45% among films), against a bar of 15% and 90% for predicting no change", "least_change_taken_as_resolved": "57%"}, "Tauc gap": {"bar": "missed, with an error in a change of 23%, against a bar of 9% and 39% for predicting no change", "least_change_taken_as_resolved": "26%"}, "mean bond length": {"bar": "missed, with an error in a change of 2.7% among films, against a bar of 2% and 22% for predicting no change", "least_change_taken_as_resolved": "4%"}, "mean coordination number": {"bar": "missed, with an error in a change of 13% (15% among films), against a bar of 10% and 69% for predicting no change", "least_change_taken_as_resolved": "17%"}}}, "atoms_in_the_cell": {"Ca": 8, "La": 9, "N": 21, "O": 40, "Si": 25}, "density_g_per_cm3": 3.846, "youngs_modulus_gpa": 90.837, "mean_coordination": 5.048, "mean_bond_length_angstrom": 2.129, "formation_energy_ev_per_atom": -2.579, "static_dielectric_constant": 12.694, "refractive_index": 1.88, "tauc_gap_ev": 4.616, "bulk_modulus_gpa": 71.714, "shear_modulus_gpa": 35.238, "electronic_dielectric_constant": 3.447, "hse06_gap_between_levels_at_gamma_ev": 4.37, "failures": [], "structure_from_the_learned_potential": {"cubic_cell_side_angstrom": 11.194, "positions_angstrom": {"Ca": [[8.216, 2.749, 3.769], [6.036, 2.945, 7.283], [0.796, 9.929, 4.541], [5.19, 1.007, 1.271], [4.161, 10.804, 8.979], [5.493, 8.683, 0.245], [5.822, 6.546, 3.416], [2.018, 10.944, 0.656]], "La": [[1.208, 5.681, 7.053], [8.14, 7.304, 5.839], [7.505, 10.785, 6.751], [2.086, 4.276, 2.803], [8.474, 7.207, 9.057], [3.281, 2.997, 10.198], [10.632, 2.465, 8.634], [10.379, 6.335, 3.472], [0.799, 7.663, 10.557]], "N": [[10.612, 0.18, 3.092], [6.107, 8.839, 2.642], [8.302, 1.327, 1.892], [4.857, 7.496, 5.831], [8.126, 7.268, 3.639], [5.543, 5.76, 1.316], [6.346, 6.166, 7.351], [4.908, 4.698, 5.09], [10.715, 0.068, 8.995], [3.926, 2.569, 3.427], [10.758, 4.55, 1.398], [4.484, 8.042, 8.76], [9.862, 8.795, 10.539], [3.508, 8.237, 3.404], [1.314, 3.02, 6.817], [8.758, 9.486, 1.982], [8.001, 4.117, 0.973], [2.089, 0.726, 8.242], [3.102, 1.003, 5.683], [1.003, 2.112, 1.417], [1.183, 2.269, 4.134]], "O": [[3.858, 2.634, 7.833], [5.103, 10.598, 6.757], [2.158, 7.011, 5.47], [9.863, 2.562, 11.032], [5.939, 10.822, 10.696], [7.817, 9.692, 4.702], [10.994, 7.436, 8.123], [3.571, 0.984, 10.862], [8.594, 4.863, 5.149], [3.763, 5.594, 7.483], [6.335, 0.933, 8.435], [2.126, 0.335, 3.123], [1.426, 8.87, 1.488], [0.668, 9.786, 7.074], [8.253, 10.747, 9.529], [7.512, 7.882, 11.074], [5.402, 3.141, 0.519], [10.715, 7.998, 5.465], [0.858, 3.412, 10.245], [2.954, 4.71, 0.756], [9.493, 5.518, 10.21], [10.082, 11.16, 0.396], [4.669, 10.7, 4.096], [4.414, 5.635, 10.073], [6.307, 3.791, 2.965], [9.458, 6.824, 1.22], [0.497, 4.707, 4.789], [6.291, 2.307, 5.058], [7.494, 1.884, 10.533], [1.491, 6.577, 2.63], [10.171, 4.786, 7.321], [1.667, 9.685, 9.674], [4.073, 10.14, 1.547], [6.857, 8.731, 7.567], [10.066, 2.769, 5.53], [9.241, 9.082, 7.285], [8.288, 3.006, 7.317], [3.368, 7.291, 0.789], [2.145, 6.464, 9.154], [2.96, 9.513, 5.625]], "Si": [[9.394, 11.155, 1.905], [3.357, 7.98, 5.129], [0.471, 3.16, 5.365], [2.433, 7.787, 2.129], [8.861, 8.336, 0.678], [9.379, 5.211, 0.595], [2.8, 1.548, 4.114], [4.112, 5.801, 0.495], [2.587, 1.874, 7.135], [6.976, 0.511, 9.851], [4.635, 9.528, 2.93], [5.275, 3.287, 4.215], [7.68, 8.888, 3.256], [0.087, 3.18, 0.493], [5.558, 7.785, 7.482], [4.996, 5.768, 6.335], [4.036, 10.771, 5.609], [9.163, 3.965, 6.368], [6.266, 4.234, 1.328], [8.394, 2.411, 0.594], [10.747, 8.59, 7.009], [0.655, 1.257, 2.822], [9.776, 10.469, 10.135], [3.736, 6.535, 8.883], [1.022, 10.676, 8.512]]}}, "structure_relaxed_by_dft": {"cubic_cell_side_angstrom": 11.146, "positions_angstrom": {"Ca": [[8.244, 2.149, 3.863], [6.122, 2.951, 7.446], [0.639, 9.805, 3.997], [5.146, 0.995, 1.337], [4.162, 11.104, 8.922], [5.34, 8.718, 0.141], [6.007, 6.673, 3.47], [1.932, 10.9, 0.637]], "La": [[1.129, 5.752, 6.992], [8.41, 6.847, 6.016], [7.326, 10.682, 6.541], [2.637, 4.575, 3.389], [8.369, 7.555, 9.1], [3.116, 3.004, 10.371], [10.694, 2.377, 8.564], [10.366, 6.163, 3.352], [0.721, 7.501, 10.503]], "N": [[10.494, 0.505, 3.084], [6.164, 8.897, 2.671], [8.17, 1.338, 1.697], [4.788, 7.359, 5.79], [8.171, 7.614, 4.006], [5.422, 5.697, 1.481], [6.342, 5.93, 7.147], [4.788, 4.604, 4.909], [10.587, 0.035, 8.962], [4.072, 2.362, 3.435], [10.571, 4.681, 1.334], [4.733, 7.785, 8.778], [9.858, 8.769, 10.641], [3.588, 8.049, 3.318], [1.459, 3.134, 6.749], [8.815, 9.552, 2.038], [7.85, 4.161, 0.794], [1.889, 0.88, 8.313], [2.948, 0.877, 5.692], [0.996, 2.188, 1.247], [1.349, 2.425, 4.026]], "O": [[3.939, 2.398, 7.895], [4.862, 10.328, 6.796], [2.365, 6.517, 5.177], [9.813, 2.662, 10.913], [5.847, 10.86, 10.64], [7.781, 10.475, 4.335], [10.822, 7.49, 8.119], [3.51, 0.978, 10.888], [8.528, 4.557, 4.969], [3.753, 5.429, 7.467], [6.365, 0.805, 8.323], [2.048, 0.371, 3.035], [1.334, 8.915, 1.725], [0.77, 9.765, 7.137], [8.19, 10.551, 9.658], [7.409, 8.063, 11.104], [5.32, 3.106, 0.551], [10.996, 7.868, 5.485], [0.798, 3.677, 10.148], [2.877, 4.689, 1.055], [9.403, 5.801, 10.17], [10.172, 0.028, 0.426], [4.504, 10.542, 4.142], [4.223, 5.46, 10.133], [6.417, 3.59, 2.965], [9.114, 6.822, 1.368], [0.45, 4.709, 4.76], [6.318, 2.237, 5.209], [7.489, 1.928, 10.288], [1.43, 6.54, 2.575], [10.037, 4.834, 7.117], [1.607, 9.655, 9.731], [4.017, 10.039, 1.551], [6.92, 8.514, 7.286], [10.175, 2.616, 5.534], [9.247, 9.162, 6.973], [8.37, 2.814, 7.268], [3.244, 7.274, 0.722], [2.168, 6.592, 9.006], [2.75, 9.247, 5.504]], "Si": [[9.359, 0.092, 1.862], [3.33, 7.778, 5.013], [0.574, 3.16, 5.316], [2.392, 7.757, 2.117], [8.777, 8.38, 0.791], [9.18, 5.292, 0.545], [2.827, 1.467, 4.085], [4.008, 5.746, 0.61], [2.58, 1.868, 7.136], [6.97, 0.476, 9.787], [4.627, 9.439, 2.921], [5.376, 3.136, 4.22], [7.705, 9.148, 3.353], [0.062, 3.35, 0.465], [5.606, 7.584, 7.348], [4.918, 5.613, 6.227], [3.804, 10.543, 5.635], [9.158, 3.78, 6.248], [6.2, 4.179, 1.382], [8.312, 2.482, 0.454], [10.77, 8.637, 6.929], [0.684, 1.47, 2.719], [9.763, 10.428, 10.18], [3.774, 6.406, 8.855], [0.981, 10.642, 8.551]]}}, "run_times": ["melt and quench on the learned potential PET-MAD-S 1.6 (with VASP's single points, to correct its pressure), 6 runs (101 to 103 atoms): 6,497 to 7,190 s each on 4 vCPUs (AMD EPYC).", "r²SCAN+rVV10 relaxation in VASP, 6 runs (101 to 103 atoms): 371 to 2,497 s each on 16 vCPUs (AMD EPYC, Intel Xeon).", "r²SCAN response to a field in VASP, 4 runs (101 to 103 atoms): 2,423 to 3,950 s each on 16 vCPUs (AMD EPYC).", "r²SCAN+rVV10 force constants in VASP, 4 runs (101 to 103 atoms): 602 to 830 s each on 16 vCPUs (AMD EPYC, Intel Xeon).", "r²SCAN+rVV10 elastic constants in VASP, 6 runs (101 to 103 atoms): 918 to 1,447 s each on 16 vCPUs (AMD EPYC, Intel Xeon).", "HSE06 levels in VASP, 4 runs (101 to 103 atoms): 305 to 371 s each on 16 vCPUs (AMD EPYC, Intel Xeon).", "r²SCAN optical spectrum in VASP, 4 runs (101 to 103 atoms): 679 to 1,697 s each on 16 vCPUs (AMD EPYC, Intel Xeon)."]}